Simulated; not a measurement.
{"formula": "CuAuIn2Te4", "space_group": "I-4", "property": "infrared spectrum", "method": {"name": "r²SCAN+rVV10, from the harmonic vibrations at Γ and the Born charges, with the response to a field in r²SCAN", "program": "dft", "known_error": "In our tests of r²SCAN on 200 measured infrared and Raman lines of 41 crystals, half of the frequencies were within 1.6% and nine in ten within 7%, soft ones worst, but no intensity was compared with a measurement."}, "notes": ["By symmetry, the optical modes are 3A, seen in Raman spectra alone; and 6B + 6E, seen in both Raman and infrared spectra.", "Only a few kinds of bond are examined in naming a mode's motion, so it may also stretch others.", "The lines are at their harmonic, transverse frequencies. Stability away from Γ wasn't calculated. Intensities are areas, averaged over directions and for a mole of the formula as it's written. A relative one has the largest as 100, and is null where symmetry forbids the line. Brackets give the direction of the field that is absorbed. Only the main shares of the kinetic energy are given.", "The remaining notes are on the crystal's structure and ground state.", "r²SCAN+rVV10 puts Cu's and Ag's filled d levels too high, so such a compound's gap is typically 0.6 to 1.1 eV too narrow, and can close."], "caution": "Some of these results are doubtful; see the notes after them.", "structure": {"cell": {"a": 6.293, "c": 12.62}, "sites": [["Cu", "2a", 0, 0, 0], ["Au", "2c", 0, 0.5, 0.25], ["In", "2b", 0, 0, 0.5], ["In", "2d", 0, 0.5, 0.75], ["Te", "8g", 0.2267, 0.2386, 0.1202]], "relaxed_in": "r²SCAN+rVV10", "starting_structure": "a calculated one from the Open Quantum Materials Database"}, "values": {"infrared_active_lines": 12, "strongest_line_cm-1": null}, "ground_state": {"method": "r²SCAN+rVV10", "program": "dft", "energy_above_hull_meV_per_atom": 25, "magnetic_order": "none"}, "notes_on_the_results": {"notes": ["In r²SCAN+rVV10 the gap is only 0.09 eV, under our limit of 0.1 eV, below which the response to a field may not be converged. So the spectrum's numbers are only as calculated, and none but the number of lines counts as a value.", "The second strongest line, at 153 cm⁻¹, is 91% as strong as the strongest, so a small error could make them change places.", "The Born charges, as means over directions and each element's atoms, are 0.96 for Cu, 1.69 for Au, 2.83 for In and −2.08 for Te. A line's dipole needn't follow from the mean Born charges, since their principal values run from −2.87 to −1.54 for Te.", "Spin–orbit coupling closes the gap in r²SCAN+rVV10, so these values, which leave it out, may be far off."]}, "run_times": {"this_property": ["r²SCAN+rVV10 finite-difference Γ-point phonons with their ground state (8 atoms, 144 k-points): 1.7 min on 16 vCPUs (AMD EPYC).", "r²SCAN DFPT permittivity and Born charges with their ground state (8 atoms, 144 k-points, 8×8×8 k-mesh for the density and further k-points of its own for the field's response): 2.5 min on 16 vCPUs (AMD EPYC).", "Together these used 67 vCPU-minutes."]}}